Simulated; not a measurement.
{"formula": "La2MnO6", "space_group": "C2/c", "property": "lattice thermal conductivity", "of": {"temperature_K": 600}, "method": {"name": "the phonons' Boltzmann equation with three-phonon, four-phonon and isotope scattering but none by spins, and wave-like tunnelling between branches, on forces from r²SCAN+U", "program": "The DFT code, phono3py 4.13 and FourPhonon 1.3, with our own scripts for the force constants", "known_error": "In our test of r²SCAN near 300 K on 7 crystals with such strongly damped phonons, it was typically a factor of 1.4 from the measured value, and mostly too low. None of those was a metal or a magnet, or held hydrogen."}, "notes": ["The crystal is taken as perfectly ordered, and any mixing of its elements on one kind of site, as in a solid solution, would usually lower the conductivity, and greatly if their masses differ widely.", "The conductivity is a mean over directions, for the perfect lattice as it is at 0 K, whether or not that survives to this temperature.", "The force constants were fitted to the forces in 38 randomly displaced supercells, with Born charges found by perturbation theory with PBEsol+U, on the crystal as relaxed in that, with a U of 3.9 eV on Mn.", "The strongest bonds set the cubic forces' share, which says little of a loosely held atom.", "The carriers' medians are weighted by the heat that each mode carries, and that of the free path needn't be the product of the other two. These medians follow whichever modes still carry the heat, so more scattering can raise them.", "Branches are counted from the lowest at each wavevector.", "The phonons' mesh has 462 wavevectors, and a listed mode's share of the heat is that of all its equivalent wavevectors together. The modes nearest Γ also stand for the longer waves that the mesh misses, so their shares, and those of the lowest frequencies, depend on the mesh. The four-phonon rates are sampled at random, so the lifetime and share of a mode that is scattered mostly that way can be far off.", "Tunnelling between branches is in the conductivity, and is left out of the shares of the heat and of the medians.", "The heat capacity and the diffusivity too are the vibrations' alone.", "Wavevectors q are in the reciprocal axes of the conventional cell.", "The remaining notes are on the crystal's structure and ground state.", "In our tests on oxides, the gap in r²SCAN with a U missed measured ones by 0.5 eV on average, and was about as often too wide as too narrow.", "r²SCAN+U can choose the wrong magnetic order, or give one to a crystal that really has none."], "caution": "Some of these results are doubtful; see the notes after them.", "structure": {"cell": {"a": 14.524, "b": 4.365, "c": 8.439, "beta": 107.08}, "sites": [["La", "8f", 0.1689, 0.0073, 0.0844], ["Mn", "4e", 0, 0.4609, 0.25], ["O", "8f", 0.0012, 0.2366, 0.4067], ["O", "8f", 0.096, 0.3225, 0.7965], ["O", "8f", 0.2439, 0.4818, 0.622]], "relaxed_in": "r²SCAN+U (U = 1.7 eV on Mn)", "starting_structure": "a guess, made by putting other elements into another crystal's structure, and relaxing or resizing it with learned potentials"}, "values": {"conductivity_W_per_m_K": 1.7, "conductivity_by_axis_W_per_m_K": {"a": 1.3, "b": 1.8, "c": 2.0}, "principal_conductivities_W_per_m_K": [1.3, 1.8, 2.0], "isotopically_pure_conductivity_W_per_m_K": 1.7, "conductivity_in_100_nm_grains_W_per_m_K": 1.5, "conductivity_by_axis_within_one_100_nm_grain_W_per_m_K": {"a": 1.2, "b": 1.6, "c": 1.8}, "frequency_below_which_heat_is_carried_in_100_nm_grains_cm-1": {"50%": 61, "90%": 341}, "percent_of_heat_by_the_lowest_three_branches_in_100_nm_grains": 62, "lattice_thermal_diffusivity_mm2_per_s": 0.63, "isochoric_heat_capacity_MJ_per_m3_K": 2.7, "heat_carriers": {"median_free_path_nm": 9.6, "median_speed_km_per_s": 2.5, "median_lifetime_ps": 3.1, "percent_of_heat_capacity_that_carries_half_the_heat": 0.8}, "frequency_below_which_heat_is_carried_cm-1": {"50%": 54, "90%": 319}, "percent_of_heat_by_frequency_cm-1": {"0 to 50": 43, "50 to 100": 34, "100 to 150": 7, "150 to 200": 3, "200 to 250": 0, "250 to 300": 2, "300 to 350": 3, "350 to 400": 2, "400 to 450": 3, "over 450": 4}, "percent_of_heat_by_branch": {"1": 19, "2": 26, "3": 23, "4": 6, "5": 3, "6": 2, "7 to 54": 22}, "modes_that_carry_the_most_heat": [{"branch": 3, "at": "q = (0, 1/11, 0)", "equivalent_wavevectors": 2, "frequency_cm-1": 37, "speed_km_per_s": 5.2, "lifetime_ps": 11, "percent_of_heat": 3.1}, {"branch": 3, "at": "q = (0, 0, 1/7)", "equivalent_wavevectors": 2, "frequency_cm-1": 32, "speed_km_per_s": 5.2, "lifetime_ps": 13, "percent_of_heat": 2.9}, {"branch": 3, "at": "q = (0, 1/11, 1/7)", "equivalent_wavevectors": 4, "frequency_cm-1": 51, "speed_km_per_s": 5.3, "lifetime_ps": 5.3, "percent_of_heat": 2.6}, {"branch": 3, "at": "q = (1/3, 0, 0)", "equivalent_wavevectors": 2, "frequency_cm-1": 39, "speed_km_per_s": 4.8, "lifetime_ps": 8.6, "percent_of_heat": 2.3}, {"branch": 2, "at": "q = (0, 1/11, 1/7)", "equivalent_wavevectors": 4, "frequency_cm-1": 24, "speed_km_per_s": 2.6, "lifetime_ps": 17, "percent_of_heat": 2.0}, {"branch": 2, "at": "q = (0, 1/11, 0)", "equivalent_wavevectors": 2, "frequency_cm-1": 23, "speed_km_per_s": 3.3, "lifetime_ps": 18, "percent_of_heat": 2.0}, {"branch": 2, "at": "q = (0, 0, 1/7)", "equivalent_wavevectors": 2, "frequency_cm-1": 19, "speed_km_per_s": 3.2, "lifetime_ps": 20, "percent_of_heat": 1.7}, {"branch": 1, "at": "q = (1/3, 1/11, 0)", "equivalent_wavevectors": 4, "frequency_cm-1": 23, "speed_km_per_s": 2.2, "lifetime_ps": 16, "percent_of_heat": 1.5}], "heat_capacity_weighted_anharmonic_linewidth_percent_of_frequency": 7.5, "that_linewidth_without_four_phonon_scattering_percent": 4.3, "cubic_forces_at_classical_thermal_displacements_percent_of_harmonic": 22, "four_phonon_percent_of_heat_carrying_phonons_scattering": 20, "tunnelling_percent_of_conductivity": 27}, "ground_state": {"method": "r²SCAN+U", "program": "dft", "energy_above_hull_meV_per_atom": 87, "magnetic_order": "antiferromagnetic", "kind_of_order_is_decided_in_this_method": false}, "notes_on_the_results": {"notes": ["Those differ slightly, which adds to the error of any difference between the runs, and can by itself fail a check.", "The direction of the lowest principal value lies along the normal to b and c.", "The forces are those of the antiferromagnetic state that was calculated, at 0 K. Its spins or orbitals then have less symmetry than the crystal, so the fit averages the force constants over their domains, and misses the harmonic forces by 1.0%. Heat that the spins carry is left out, and so is their scattering of phonons. That scattering would lower the lattice's part, above all where the spins are disordered. In our test at 300 K, MnF₂, MnO and MnTe, and NiO and Fe₂O₃ with a U, came out at 0.7 to 1.4 times their measured conductivities, but Cr₂O₃ at 3.4 times.", "The conductivity would be 38% higher without four-phonon scattering, and unchanged in the relaxation-time approximation.", "Our own correction for the longest sound waves, which phono3py's mesh samples poorly, gives 10% of the conductivity.", "The grains' walls are taken to scatter every phonon. The conductivity in grains includes 0.45 W/(m K) of tunnelling, which was calculated again with the walls' scattering added to the modes' widths. The values by axis within one grain include tunnelling.", "Tunnelling isn't calculated again for the mean values without four-phonon scattering and with one isotope of each element, but is held at 0.45 W/(m K).", "By the fitted force constants, the lowest optical mode at Γ is 83 cm⁻¹, with 78% of its kinetic energy on La and 14% on O; and the lowest mode of the waves that double the cell, at the zone-boundary point q = (1, 0, 0), is 48 cm⁻¹, moving the atoms mostly along b, with 89% of its kinetic energy on La and 11% on O. A mode can be low because its atoms are heavy, so these shares needn't show which atom is held most loosely.", "At 600 K its phonons are strongly damped. Heat then also shifts their frequencies, which is left out, and can change the value by a third or more.", "A separate calculation of its harmonic spectrum, by frozen waves, found no imaginary mode at its own wavevectors.", "The remaining notes are on the crystal's structure and ground state.", "The magnetic order is undecided, since the lowest states are too close to rank with confidence.", "The gap depends on the order: in r²SCAN+U and on the same k-points, another state, with a net moment of 1.0 μB per formula unit, has a gap that is 0.41 eV narrower."]}, "run_times": {"this_property": ["Drawing of randomly displaced supercells: 3 s on 4 vCPUs (Intel Xeon).", "r²SCAN+U single point, 35 runs (spin-polarised): from 47 s (108 atoms, 4 k-points) to 16 min (180 atoms, 9 k-points) on 16 vCPUs, summing to 2.6 h.", "r²SCAN+U single point (180 atoms, 4 k-points, spin-polarised): 6.7 min on 32 vCPUs (AMD EPYC).", "r²SCAN+U single point, 3 runs (180 atoms, 4 k-points, spin-polarised): 6.8 to 8.1 min each on 32 vCPUs (AMD EPYC), summing to 22 min.", "r²SCAN+U single point, 5 runs (spin-polarised): from 5.7 min (108 atoms, 4 k-points) to 12 min (180 atoms, 2 k-points) on 16 vCPUs (AMD EPYC), summing to 45 min.", "PBEsol+U single point, 4 runs (36 atoms, spin-polarised): from 12 s (18 k-points) to 69 s (96 k-points) on 16 vCPUs (AMD EPYC), summing to 2.2 min.", "PBEsol+U search for the lowest filling of the orbitals (36 atoms, 8 k-points, spin-polarised, light settings): 3.6 min on 4 vCPUs (AMD EPYC).", "PBEsol+U relaxation (36 atoms, 36 k-points, spin-polarised, 6 steps): 39 s on 16 vCPUs (AMD EPYC).", "PBEsol+U single point with band energies, 3 runs (36 atoms, 80 k-points, spin-polarised): from 46 s (bands at 30 k-points) to 1.7 min (bands at 162 k-points) on 16 vCPUs (AMD EPYC), summing to 3.5 min.", "PBEsol+U DFPT permittivity and Born charges with their ground state (36 atoms, 80 k-points, further k-points of its own for the field's response, spin-polarised): 5.0 min on 16 vCPUs (AMD EPYC).", "phono3py and FourPhonon, phonon Boltzmann transport with three-phonon scattering and randomly sampled four-phonon processes, after a fit of force constants to given forces (18 atoms, 462 three-phonon q-points): 6.5 min on 16 vCPUs (Intel Xeon).", "Together these used 74 vCPU-hours."]}}